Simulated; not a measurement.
{"formula": "Zn2Ni3O8", "space_group": "P6_3mc", "property": "surface energy and band edges", "of": {"face": "(2 0 -2 3)", "terminations": ["2 O, with half a plane of Zn at 0.18 Å, O at 0.69 Å, Ni2O3 (out of Ni3O7) at 0.89 Å and 3 Ni at 1.19 Å beneath it as cut", "NiO4 (out of Ni3O7), with ZnO4 at 0.34 Å, half a plane of Zn at 0.65 Å and ZnO2 at 1.02 Å beneath it as cut"]}, "method": {"name": "r²SCAN+U (U = 2.4 eV on Ni) on a slab", "program": "dft"}, "notes": ["The cut isn't flat, but goes round some atoms.", "The cut breaks 9.1 Ni–O (1.84 to 1.91 Å) and 7.6 Zn–O (1.89 to 2.13 Å) bonds per nm², for the two new faces together.", "The slab's two sides differ, so its energy and stress are their means, and any pair of numbers is in the order of the terminations.", "With a U, the d or f electrons at a face may have several states, and no other was sought.", "The slab is bare and stoichiometric. A learned potential (PET-OMat) chose its cut.", "The remaining notes are on the crystal's structure and ground state.", "In a compound of low-spin Fe, Co or Ni without moments, the gap in r²SCAN+U can be too wide as well as too narrow."], "caution": "Some of these results are doubtful; see the notes after them.", "structure": {"cell": {"a": 5.658, "c": 9.08}, "sites": [["Zn", "2b", "1/3", "2/3", 0], ["Zn", "2b", "1/3", "2/3", 0.384], ["Ni", "6c", 0.1647, 0.8353, 0.6728], ["O", "2a", 0, 0, 0.0706], ["O", "2b", "1/3", "2/3", 0.7782], ["O", "6c", 0.1554, 0.8446, 0.2786], ["O", "6c", 0.4813, 0.5187, 0.5554]], "relaxed_in": "r²SCAN+U (U = 2.4 eV on Ni)", "starting_structure": "a calculated one from the Alexandria database", "slab": {"atoms": 234, "thickness_A": 17.1, "surface_cell": {"a": 5.66, "b": 23.53, "gamma": 83.1}}}, "values": {"mean_surface_energy_J_per_m2": null, "ionisation_energy_eV": null, "electron_affinity_eV": null}, "ground_state": {"method": "r²SCAN+U", "program": "dft", "energy_above_hull_meV_per_atom": 104, "magnetic_order": "none"}, "notes_on_the_results": {"notes": ["As cut, the slab has an electric field inside, from a polar cut or from charge that passes between its sides, and it wasn't relaxed. Another termination of this face needn't have one. Such a field tilts a slab's levels, and makes its energy depend on its thickness. So its figures are unreliable, and none is given as a value.", "The remaining notes are on the crystal's structure and ground state.", "Another structure of this formula, one from the Materials Project in space group C2/m, lies 22 meV per atom below the crystal."], "on_the_method": {"known_error": "None applies, since it gives no value."}}, "run_times": {"this_property": ["The learned potential PET-OMat, first guess at the structure, which DFT may not use (26 atoms): 10 s on 4 vCPUs (AMD EPYC).", "The learned potential PET-OMat, screening and relaxations of candidate slabs, 8 runs: from 10 s (at most 128 atoms) to 5.7 min (at most 200 atoms, 5 faces) on 16 vCPUs, summing to 21 min.", "r²SCAN+U single point, 28 runs: from 19 s (26 atoms, 800 k-points) to 22 min (156 atoms, 40 k-points, cell with vacuum) on 16 vCPUs, summing to 2.4 h.", "r²SCAN+U single point, 3 runs (26 atoms): from 36 s (100 k-points) to 3.0 min (165 k-points) on 4 vCPUs (Intel Xeon), summing to 5.8 min.", "r²SCAN+U single point, 2 runs (234 atoms, 30 k-points, cell with vacuum): 16 min each on 32 vCPUs (Intel Xeon).", "r²SCAN+U relaxation in a fixed cell, 6 runs (cell with vacuum): from 66 s (78 atoms, 12 k-points, 12 steps) to 4.8 min (130 atoms, 28 k-points, 4 steps) on 16 vCPUs, summing to 16 min.", "r²SCAN+U single point with band energies, 2 runs (130 atoms, 60 k-points, bands at 18 k-points, cell with vacuum): 5.1 to 8.2 min each on 16 vCPUs.", "r²SCAN+U single point with band energies, 2 runs (26 atoms, bands at 1 k-point): 28 s (75 k-points) and 37 s (100 k-points) on 4 vCPUs (Intel Xeon).", "HSE06 single point with band energies (26 atoms, 75 k-points, bands at 1 k-point): 32 s on 16 vCPUs (AMD EPYC).", "HSE06 single point, 2 runs (78 atoms, 12 k-points, cell with vacuum): 4.2 to 4.4 min each on 16 vCPUs (AMD EPYC).", "Together these used 71 vCPU-hours.", "These runs were for 10 cuts of its faces together."]}}